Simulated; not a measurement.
{"formula": "SrPd2", "space_group": "Fd-3m", "property": "phonon-limited electrical resistivity", "method": {"name": "Harmonic phonons and their coupling to the electrons by linear response in r²SCAN, without spin–orbit coupling, and then the Boltzmann equation, whose result our own script scales to the converged plasma energy", "program": "dft", "known_error": "In our tests it gave 0.35 to 1.6 times the measured resistivities of 37 compounds, and typically 0.85 times."}, "notes": ["The mesh of phonons stands for a supercell 11 Å wide. The electrons' smearing of 0.4 eV, with which the phonons were calculated, can hide a weak charge-density wave. For the sums over the Fermi surface, the phonons and their coupling were interpolated onto a much denser mesh.", "The wire is a square one along an edge of the cubic cell, whose walls scatter every electron diffusely. Wires in other directions may differ: in our two tests on cubic metals, they gave up to 7% more in NiAl, and about twice as much in ReO₃.", "In our tests on 20 superconductors, λ in r²SCAN was typically 1.5 times the value inferred from experiment."], "caution": "Some of these results are doubtful; see the notes after them.", "structure": {"origin_choice": 2, "cell": {"a": 7.857}, "sites": [["Sr", "8a", 0.125, 0.125, 0.125], ["Pd", "16d", 0.5, 0.5, 0.5]], "relaxed_in": "r²SCAN", "starting_structure": "a measured one from the Crystallography Open Database"}, "values": {"resistivity_300K_microohm_cm": 19, "resistivity_rise_300K_percent_per_K": 0.35, "resistivity_77K_microohm_cm": 3.7, "resistivity_of_8nm_wire_along_best_of_three_axes_300K_microohm_cm": 56, "current_weighted_mean_free_path_300K_nm": 23, "drude_lifetime_300K_fs": 31, "electronic_thermal_conductivity_by_wiedemann_franz_300K_W_per_m_K": 39, "plasma_energy_eV": 2.9, "root_mean_square_fermi_speed_1e6_m_per_s": 0.47, "states_of_both_spins_at_fermi_level_per_eV_per_atom": 0.29, "electron_phonon_coupling_lambda": 0.14, "transport_electron_phonon_coupling": 0.13, "phonon_energy_below_which_half_of_the_transport_coupling_lies_meV": 11, "phonon_energy_below_which_half_of_the_resistivity_at_77K_lies_meV": 10}, "ground_state": {"method": "r²SCAN", "program": "dft", "energy_above_hull_meV_per_atom": 0, "magnetic_order": "none"}, "notes_on_the_results": {"notes": ["The density of states is averaged over much less than 0.1 eV, and a mean over that range differs from it.", "In μΩ cm, the resistivity is 1207 times the transport coupling, λ_tr, over the square of the plasma energy in eV, times 0.98 for how fully 300 K excites the phonons, and times 1.01 for the rest: the current favours the states that scatter least, and the bands change within kT of the Fermi level. The rise with temperature and the value at 77 K are by Ziman's formula, which at 77 K lay 10 to 80% above the full Boltzmann equation in our tests.", "The mean free path isn't scaled to the converged plasma energy, and its convergence with the mesh for the Fermi surface wasn't checked. With an eighth of the points on the mesh for the Fermi surface, the resistivity comes out 6% lower, and the wire's differs by 5%. That is usually mostly the coarser mesh's own error, and no error bar. The full mesh's density of states is within 3% of the converged one. The phonons' own mesh wasn't refined."]}, "run_times": {"this_property": ["r²SCAN single point, 2 runs (6 atoms): 8 s (4×4×4 k-mesh) and 8 s (9×9×9 k-mesh) on 4 vCPUs (AMD EPYC).", "r²SCAN relaxation (6 atoms, 7×7×7 k-mesh, 2 steps): 6 s on 4 vCPUs (AMD EPYC).", "r²SCAN DFPT electron–phonon coupling with its ground state, Boltzmann resistivity and Eliashberg equations (6 atoms, 6×6×6 k-mesh, 2×2×2 q-mesh, 16×16×16 fine k- and q-mesh): 7.2 min on 16 vCPUs (AMD EPYC).", "Together these used 1.9 vCPU-hours."]}}